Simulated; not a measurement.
{"formula": "Li2ZnSnSe4", "space_group": "Pc", "property": "an insulator's quasiparticle gap, with spin–orbit coupling", "method": {"name": "G₀W₀ with spin–orbit coupling, starting from the crystal as relaxed in r²SCAN", "program": "dft", "run_in": "G₀W₀ with spin–orbit coupling", "as_run": ["G₀W₀ from r²SCAN, by the DFT code, on the structure that r²SCAN relaxed in the DFT code, with the screening's full dependence on frequency and without phonons. Each band edge is then moved as spin–orbit coupling moves it in r²SCAN."], "by_quantity": ["band gap, least direct gap: G₀W₀ from r²SCAN, plus r²SCAN's shift by spin–orbit coupling"], "in_general": "One step of many-body perturbation theory corrects the band edges, usually r²SCAN's. With elements beyond Ni, each then moves as spin–orbit coupling moves it in r²SCAN. Excitons and phonons are left out. On 23 heavy-atom crystals it missed measured gaps by 0.2 eV on average and 0.9 at worst, mostly too wide. Beyond those, CsF's was 0.8 too narrow. Copper's filled d levels make gaps about 1 eV too narrow, probably partly because our basis is incomplete. The DFT code calculates the quasiparticle levels, and r²SCAN's with and without the coupling. Our own scripts extrapolate the first in plane waves and k-points, interpolate them onto the crystal's denser bands, and add the coupling's effect.", "caveats": ["No parameter was fitted to measurement, but r²SCAN is G₀W₀'s usual start here because it came nearest to measured gaps in tests, which may have included this crystal."]}, "notes": ["G₀W₀ from r²SCAN, by the DFT code, on the structure that r²SCAN relaxed in the DFT code, with the screening's full dependence on frequency and without phonons. Each band edge is then moved as spin–orbit coupling moves it in r²SCAN."], "structure": {"cell": {"a": 6.732, "b": 7.068, "c": 10.738, "beta": 128.78}, "sites": [["Li", "2a", 0, 0.1598, 0], ["Li", "2a", 0.2534, 0.335, 0.755], ["Zn", "2a", 0.7475, 0.3249, 0.2509], ["Sn", "2a", 0.4995, 0.1729, 0.5028], ["Se", "2a", 0.1166, 0.1822, 0.4982], ["Se", "2a", 0.382, 0.3277, 0.2515], ["Se", "2a", 0.6275, 0.1673, 0.0086], ["Se", "2a", 0.8689, 0.3455, 0.7507]], "relaxed_in": "r²SCAN", "starting_structure": "a measured one from the Crystallography Open Database"}, "values": {"band_gap_by_G₀W₀_plus_r²SCAN's_shift_by_spin–orbit_coupling_in_eV": 3.01, "least_direct_gap_by_G₀W₀_plus_r²SCAN's_shift_by_spin–orbit_coupling_in_eV": 3.01, "excess_of_the_least_direct_gap_over_the_band_gap_by_G₀W₀_plus_r²SCAN's_shift_by_spin–orbit_coupling_in_eV": 0}, "notes_on_the_results": {"notes": ["Band gap in G₀W₀, with spin–orbit coupling: 3.01 eV, direct, at Γ. Without the coupling the band gap is 3.11 eV. The steps and the error that follow are of that gap.", "In r²SCAN, G₀W₀'s two edge states lie 2.07 eV apart. With bare exact exchange in place of r²SCAN's exchange and correlation they would lie 8.2 eV apart, so screening takes back 5.1 eV. The quasiparticles' weights Z are 0.77 at the top and 0.79 at the bottom.", "Convergence: 16 k-points, with the screening and the empty bands cut off at 100 eV, give an unconverged 3.07 eV. Extrapolating the mesh, from 8 and 16 points, changes that by +0.03 eV. Extrapolating the basis, by runs with harder PAW files and cutoffs of up to 260 eV on a coarser mesh, and by a remainder that is fitted to higher cutoffs in small cells, changes it by +0.01 eV. The numerical error is about ±0.06 eV, mostly from the basis."], "on_the_method": {"caveats": ["The numerical error is about ±0.06 eV, mostly from the basis."], "uncertainty_of_the_calculation": {"band gap": "0.06 eV"}}}, "run_times": {"this_calculation": ["G₀W₀@r²SCAN quasiparticle energies with their ground state, 3 runs (16 atoms): from 20 s (2 k-points, 2,029 bands, 165 eV screening cutoff) to 56 s (16 k-points, 1,000 bands, 100 eV screening cutoff) on 16 vCPUs (AMD EPYC), summing to 1.7 min.", "G₀W₀@r²SCAN quasiparticle energies with their ground state, 2 runs (16 atoms, 2 k-points): 12 s (1,000 bands, 100 eV screening cutoff) and 21 s (1,085 bands, 105 eV screening cutoff) on 4 vCPUs (AMD EPYC).", "G₀W₀@r²SCAN quasiparticle energies with their ground state (16 atoms, 2 k-points, 3,904 bands, 260 eV screening cutoff): 26 s on 60 vCPUs (AMD EPYC).", "r²SCAN single point with band energies (16 atoms, 36 k-points, bands at 3 k-points): 34 s on 4 vCPUs (Intel Xeon).", "r²SCAN+SOC single point with band energies (16 atoms, 36 k-points, with a search for the band edges over many further k-points): 34 s on 16 vCPUs (AMD EPYC).", "Together these used 67 vCPU-minutes."]}}